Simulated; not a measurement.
{"formula": "CsLiSO4", "space_group": "Pnma", "property": "point defect", "of": {"defect": "K on Cs's site"}, "method": {"name": "r²SCAN supercell at one k-point, searched from several starting structures in PBEsol, corrected for its size, and set against HSE06's band edges", "program": "VASP 6.6.1, with our DFT code for the band edges and the permittivity, and pydefect 0.10.1 for the correction"}, "notes": ["O₂ is taken as no richer than at 1000 K and 1 bar, and all else is at 0 K.", "An electron that might trap itself beside it wasn't sought. Only the nearest neighbours are listed, so longer bonds may be left out. HSE06 often makes so wide a gap too narrow, by a few tenths of an eV or, in the widest, by over 2 eV, so levels may lie further from one edge or both than is given, and one just inside the true gap may be missed. The edges' error also passes into the formation energies of charged states, and of those with a shallow or localised carrier.", "The remaining notes are on the crystal's structure and ground state.", "The gap in r²SCAN is typically 20 to 30% too narrow, by our tests."], "caution": "Some of these results are doubtful; see the notes after them.", "values": {"host_band_gap_eV": 7.13, "stable_charges": [0], "transition_levels": [], "formation_energy_with_fermi_level_at_valence_band_top_eV": {"0": 0.34, "-1": 7.57}, "formation_energy_with_fermi_level_in_mid_gap_eV": 0.34, "growth_for_these_energies": {"favours_the_defect": "most", "chemical_potentials_from_elements_at_0_K_eV": {"K": -2.27, "Cs": -2.31}, "in_equilibrium_with": ["solid KLiSO₄ from the Materials Project"]}}, "structure": {"cell": {"a": 8.659, "b": 5.456, "c": 9.567}, "sites": [["Cs", "4c", 0.0034, 0.25, 0.2184], ["Li", "4c", 0.3204, 0.25, 0.9171], ["S", "4c", 0.2091, 0.25, 0.5798], ["O", "4c", 0.0391, 0.25, 0.5783], ["O", "4c", 0.2653, 0.25, 0.7255], ["O", "8d", 0.2316, 0.5291, 0.0071]], "relaxed_in": "r²SCAN", "starting_structure": "a measured one from the Crystallography Open Database"}, "ground_state": {"method": "r²SCAN", "program": "our DFT code", "energy_above_hull_meV_per_atom": 0, "magnetic_order": "none"}, "notes_on_the_results": {"notes": ["The perfect crystal gains by a distortion that a defect or a carrier set off in another calculation, so it is probably unstable at 0 K, and these numbers are for the undistorted form.", "Charges from +2 to −2 were calculated, in a supercell of 56 atoms whose images lie 10.2 Å apart. There, at one mean-value k-point, away from Γ, VASP relaxed 16 defect structures with PBEsol, and then, with r²SCAN, the best at each charge that the defect held. A relaxation stops, often at its first step in the second functional, once it is predicted to gain under 4 meV more in the first or 8 meV in the second, and that gain is counted. One that runs out of steps may have up to 50 meV left. The size correction (after Kumagai and Oba) uses a static permittivity taken as 6.2 to 8.7 by axis. In our DFT code's perturbation theory with r²SCAN a polar vibration is imaginary, at 39i cm⁻¹, so the crystal has no static permittivity of its own, and that vibration is taken as real and very soft.", "Aligned by the mean electrostatic potential, HSE06's valence-band top lies 0.84 eV below r²SCAN's, and its conduction-band bottom 0.18 eV above r²SCAN's, whose gap is 6.11 eV with the supercell's settings. Unless it is said below, a deep level stays put while those edges move, so its depth changes by that edge's shift.", "No negative state was found to be stable in the gap (though the crossing (0/−1) lies only 0.10 eV inside the conduction band).", "At a charge of 0, it has 8 O at 2.87 to 3.81 Å, 1 S at 3.50 Å and 1 Li at 3.82 Å, where Cs had 15 O at 3.20 to 3.84 Å, 3 Li at 3.66 to 3.83 Å and 4 S at 3.82 to 3.89 Å (of which 2 Li are now 3.88 to 4.26 Å away, 3 S are now 4.07 to 4.28 Å away and 7 O are now 3.58 to 4.26 Å away), and lies 0.5 Å off the site. At a charge of +1 the defect has the localised hole. It is shared by two O, which close from 2.41 to 2.21 Å and hold 45% of its orbital each.", "The following capture's numbers are only for information, and aren't settled, since the energy of one of its two charges isn't. At a charge of +1 the defect can capture an electron from the conduction-band bottom, which frees 5.99 eV. The atoms then move, by 4.8 amu^½ Å in mass-weighted distance, and give 1.47 eV to phonons, so the emission peaks at 4.52 eV. Of that relaxation, 0.53 eV is the correction for the cell's size, mostly for the ions' polarisation beyond it. The motion and its forces are only those within the cell. By the forces that set off that motion, the phonons' mean energy is 82 meV, and so the Huang–Rhys factor is 18. That makes the band 0.82 eV wide at half its height in the cold, and 0.85 eV at 300 K. The two states' parabolas cross 3.5 eV up, which is the classical barrier to capture without light. Any error in HSE06's gap passes into these energies.", "A hole traps itself beside it by 1.14 eV, and in the perfect crystal by 1.08 eV, so the defect hardly binds it, and the energy and levels at a charge of +1 aren't counted.", "These numbers aren't settled, and are only for information. With the Fermi level at the valence-band top, the formation energy came out at −0.79 eV at a charge of +1. A localised carrier's energy is from an orbital of the distorted cell without it, and moves with its band edge from r²SCAN to HSE06. Counted from the valence-band top, the runs put the level (+1/0) at 1.14 eV.", "With the Fermi level at the valence-band top, the formation energy is 15.76 eV at a charge of −2. By these runs that charge is never stable, and in a larger cell the defect may not keep it.", "Another form of this crystal is 1 meV per atom lower, so this one may be unstable to a distortion that this supercell can't hold."], "on_the_method": {"known_error": "This sort of defect wasn't checked systematically, but donors' levels deeper than 0.1 eV were 0.4 eV from measured ones on average, and anion vacancies' 0.6 eV; formation energies were 0.5 eV off for Schottky and Frenkel pairs, nearly all in halides, and a like calculation of neutral oxygen vacancies was 0.8 eV off."}}, "run_times": {"this_property": ["Our DFT code, r²SCAN single point (28 atoms, 24 k-points): 15 s on 4 vCPUs (AMD EPYC).", "Our DFT code, HSE06 single point (28 atoms, 18 k-points): 75 s on 16 vCPUs (AMD EPYC).", "Our DFT code, r²SCAN single point with band energies (28 atoms, 54 k-points, bands at 4 k-points): 20 s on 4 vCPUs (AMD EPYC).", "Our DFT code, r²SCAN DFPT Γ-point phonons, permittivity and Born charges with their ground state (28 atoms, 24 k-points, further k-points of its own for the field's response): 76 s on 16 vCPUs (AMD EPYC).", "pydefect, finite-size charge corrections, 23 runs: 2 to 3 s each on 4 vCPUs, summing to 55 s.", "Its runs, timed or not, include those on the perfect crystal, and any on an element, but not those behind its hull of competing phases."]}}